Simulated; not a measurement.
{"title": "A matched pair for the selective deposition of Ru: RuO₄, with no inhibitor, on F-covered TiN and on SiO₂", "precursor": "RuO₄ [ruthenium tetroxide]", "co-reactant": "H₂ [hydrogen]", "series": ["Selective deposition: RuO₄ [ruthenium tetroxide], with no inhibitor, on two surfaces. The first is each member in turn, and the second is amorphous SiO₂ with 4.1 OH per nm²", "Selective deposition: each precursor, with no inhibitor, on two surfaces. The first is TiN(111), with a full layer of F in the places of the next N, and the second is amorphous SiO₂ with 4.1 OH per nm²"], "method": "Plane-wave PAW DFT, on periodic slabs. Learned potentials quenched any glass and proposed the poses and paths, and r²SCAN+rVV10 refined the lowest, so it gives the structures, bond lengths and charges. The other functionals' energies are single points on those structures, with hybrids only where the slab has a gap. A lower pose or path may exist, and only a few sorts of first reaction were searched.", "known_errors": "Such calculations failed our test of whether they predict a measured selectivity. A kinetic rule, which we fixed beforehand, turned their energies into a call of growth on one surface, on the other, or with no selectivity. It was right for 22 of 50 published cases (44%), where always saying “no selectivity” is right for 25. Of the 25 selective cases it got 6 and had 3 backwards, and it called 9 of the other 25 selective. Where all the functionals agreed it was right for 19 of 38. On 24 further cases it got 11, as does that same guess. This tests the slabs, the energies and that rule together, and says nothing of any one energy's accuracy. The simpler comparisons of rates that are given here weren't tested themselves, and neither they nor the methods' agreement should be read as a forecast of whether or where a film grows. Each surface is one small, ideal patch, which is taken to stay as it is. A rate is that of the most reactive site that was found, however scarce, so a face with few such sites can seem as reactive as one with many. Steps, grain boundaries, dirt, later reactions, the precursor's decomposition in the gas and the growth of nuclei are left out, so a ratio of first steps' rates isn't a film's selectivity. This method's transition states missed our check against measurements: r²SCAN+rVV10 put 18 of 19, mostly of small molecules on silicon and metals, lower against the gas than experiments do, and was off by 0.38 eV on average (76% of their mean size, or 3.7 decades in a rate at 250 °C), and rev-vdW-DF2 by 0.30 eV (59%). A second check judged r²SCAN+rVV10's mean errors by pass marks that we fixed beforehand. Its measurements are mostly of small molecules, and its desorptions mostly of weakly bound ones, near 200 K. The 55 free-energy barriers to desorption from metals were 22% off, mostly too high, which passes, but is no better than guessing one value for all (rev-vdW-DF2 was 30% off, mostly too low, and misses). Without Au and Ag r²SCAN+rVV10's error is 32%, which would miss. The 31 on bare oxides and graphite were 18% off, which passes (rev-vdW-DF2 was 29% off, and misses). The 20 prefactors of desorption were 1.5 decades off, mostly too high, which only just passes, but is no better than guessing one value for all. The 16 free-energy barriers to a first reaction on metals were 26% off, mostly too low, which misses (rev-vdW-DF2 was 26% off, mostly too low, and misses). The 14 free-energy barriers to a layer's decomposition on metals were 51% off, mostly too high, which misses, and is no better than guessing one value for all (rev-vdW-DF2 was 50% off, and misses). The worst was four times too high, in a perfect layer that left its fragments no free site, and 3 more layers gave no value. The 10 chances that a precursor reacts at a collision were 4.2 decades off, too high in 8, which misses, and is no better than guessing one value for all (rev-vdW-DF2 was 4.0 decades off, too high in 8, and misses). About half of those references are our estimates from the dose that saturates a face, whereas the calculation is for its best site. The 12 chances that H₂ or CH₄ reacts at a collision with a metal were 1.6 decades off, too high in 12, which passes (rev-vdW-DF2 was 1.0 decades off, too high in 10, and passes). The 43 full layers' densities were 27% off, which misses. On metals the outcome was right for 42 of 43 molecules that react on heating, and 18 of 27 that leave whole, which misses. Another 5 of its slowest cases hadn't ended. No rate was checked for a precursor of Mo, Ru or Hf, on a native oxide, or for any precursor on a layer. The SiO₂ slab isn't in its lowest form. The values here count from the slab as it was prepared, unless they say otherwise.", "definitions": "Energies are electronic ones, in eV, with no zero-point term. A binding energy, a top and a reaction energy count from the surface and the molecule apart, and are negative where they lie lower. A reaction's top is its highest saddle, or what stands in for one, and its products may lie higher still. Its barrier is that top above the whole molecule's bound state, as it's given. No barrier was searched between that state and the gas or a path's start, so the desorption barrier is taken as the binding's size. A reaction's values are those of the site where its path was followed, and its product may lie lower at another. A table of the fastest reaction's rates takes each method's own fastest at each temperature. A star marks what is bound to the surface, and ·H a molecule or ligand that has taken up a hydrogen.", "rates": {"about": "Rates are by transition-state theory, from each named method's energies on r²SCAN+rVV10's structures, with a value for each temperature. The spread is the range of the methods' logarithms. rev-vdW-DF2 and optB88-vdW are close kin, so their agreement shows little. Gases are ideal, with their translation, rigid rotation, symmetry number and spin. Calculated vibrations are r²SCAN+rVV10's harmonic ones, of the whole molecule and of the surface's light atoms that it engages. A small imaginary one counts as real, and any under 50 cm⁻¹ is raised to that. Estimated vibrations come from a rule of ours, which turns a gas's rigid motions into soft vibrations and is fitted to calculated ones, so their prefactors are only typical ones. On 919 calculated states, most of them outside that fit, it misses the free energy's thermal part by 12% on average (about 13-fold in a rate at 280 °C), and by far more with bulky ligands, so it's shifted to match a like calculated state where there is one. Every site is taken to cover 0.2 nm², to match the calculated one, to ignore its neighbours and to trap each molecule that strikes it while it's empty. Desorption follows from that by detailed balance. “At once” marks a constant over kT/h, about 10¹³ s⁻¹, where this theory fails and no spread is given. A reaction's rate is how fast an unreacted site is converted for good, if that were its only reaction. A product can fall back until its by-product leaves, or until a further step uses it up, which is assumed to take a second. Only the time that a site spends unreacted is counted, so a rate can exceed that step's. The rate includes the wait for a molecule, so it can't exceed the collisions, and methods that all reach that limit may still differ on the barrier. Tunnelling, other conformers and a weakly bound molecule's free gliding are left out, so the spread isn't the whole error. These are single steps on an ideal face, and not rates of growth.", "celsius": [150, 250, 350], "pressures_Pa": {"precursor": 10, "co-reactant": 100}}, "surfaces": {"F-covered TiN": {"is": "TiN(111), with a full layer of F in the places of the next N", "note": "The full, ordered layer is an idealised ending.", "work_function_eV": {"r²SCAN+rVV10": 4.31}}, "SiO₂": {"is": "amorphous SiO₂ with 4.1 OH per nm²", "note": "This is one patch of 1.5 nm² of one glass, whose sites differ from each other and from other patches'. It has strained small rings, and hollows about 5 Å deep.", "slab's_band_edges_from_the_vacuum_eV": {"r²SCAN+rVV10": {"highest_filled": -8.15, "lowest_empty": -1.93}, "HSE06-D3(BJ)": {"highest_filled": -9.09, "lowest_empty": -1.75}}}}, "precursor_on_the_clean_surfaces": {"SiO₂": {"cell": "1.45 nm², 101 atoms before the gas, 1×1 k-points and 540 eV", "whole_molecule": {"held_by": "no bond or hydrogen bond, going by distances", "shortest_distances_Å": {"its Ru to the face's O": 3.24}, "bader_charge_of_the_bound_molecule_e": -0.02, "binding_energy_eV": {"r²SCAN+rVV10": -0.64, "rev-vdW-DF2": -0.49, "optB88-vdW": -0.7, "HSE06-D3(BJ)": -0.7, "ωB97M-V": -0.62, "spread": "0.21 eV (33%)"}, "vibrations": "calculated", "desorption": {"log10_prefactor_per_second_at_250_C": 15.2, "log10_rate_constant_per_second": {"r²SCAN+rVV10": [8.9, 10.1, 10.9], "rev-vdW-DF2": [10.6, 11.5, 12.1], "optB88-vdW": [8.2, 9.5, 10.4], "HSE06-D3(BJ)": [8.2, 9.6, 10.5], "ωB97M-V": [9.1, 10.3, 11.1], "spread": [2.4, 2.0, 1.7]}}}, "fastest_reaction_by_r²SCAN+rVV10_at_250_C": {"equation": "O–H* + RuO₄ → O–RuO₃(OH)*", "doubts": ["Some of these results are doubtful; see the notes after them."], "sort": "addition of the face's O–H to its oxo ligand", "lengths_at_its_top_Å": {"O–H, parting": 1.39, "H–O, forming": 1.07, "Ru–O, forming": 2.22}, "bader_charge_of_the_gas's_atoms_at_its_end_e": -0.1, "vibrations": "calculated", "log10_prefactor_per_second_at_250_C": 11.0, "notes_on_the_results": {"doubts": ["By r²SCAN+rVV10 at 250 °C its product mostly falls back, so its rate rests on the assumed further step, and would be higher if that is quicker."]}}}}, "co_reactant_on_the_clean_surface": {"F-covered TiN": {"cell": "0.93 nm², 108 atoms before the gas, 3×3 k-points and 570 eV", "whole_molecule": {"held_by": "no bond or hydrogen bond, going by distances", "shortest_distances_Å": {"its H to the face's F": 2.83}, "bader_charge_of_the_bound_molecule_e": 0.01, "binding_energy_eV": {"r²SCAN+rVV10": -0.04, "rev-vdW-DF2": -0.05, "optB88-vdW": -0.07, "spread": "0.03 eV"}, "vibrations": "calculated", "desorption": {"log10_prefactor_per_second_at_250_C": 11.3, "log10_rate_constant_per_second": {"r²SCAN+rVV10": [11.9, 11.8, 11.7], "rev-vdW-DF2": [11.9, 11.8, 11.7], "optB88-vdW": [11.6, 11.6, 11.5], "spread": [0.3, 0.2, 0.2]}}}, "fastest_reaction_by_r²SCAN+rVV10_at_250_C": {"equation": "F* + H₂ → H* + HF", "sort": "condensation of its H–H with the face's F", "lengths_at_its_top_Å": {"H–H, parting": 0.93, "H–F, forming": 1.21, "H–Ti, forming": 2.0}, "barrier_eV": {"r²SCAN+rVV10": 1.8, "rev-vdW-DF2": 1.88, "optB88-vdW": 1.95, "spread": "0.15 eV (8%)"}, "top_eV": {"r²SCAN+rVV10": 1.75, "rev-vdW-DF2": 1.84, "optB88-vdW": 1.88, "spread": "0.13 eV (7%)"}, "reaction_energy_with_the_by_product_in_the_gas_eV": {"r²SCAN+rVV10": 1.61, "rev-vdW-DF2": 1.5, "optB88-vdW": 1.61, "spread": "0.11 eV (7%)"}, "desorption_barrier_of_the_by_product_eV": "The products lie under 0.1 eV higher apart than where the path ended, which may be a strained state.", "vibrations": "calculated", "log10_prefactor_per_second_at_250_C": 8.8}, "log10_rate_of_the_fastest_reaction_per_site_per_second": {"r²SCAN+rVV10": [-17.8, -13.8, -11.0], "rev-vdW-DF2": [-18.8, -14.5, -11.6], "optB88-vdW": [-19.4, -15.0, -12.0], "spread": [1.6, 1.2, 1.0]}}}, "comparison": {"about": "These are calculated steps on ideal slabs, and no forecast of whether or where a film grows, even where the methods agree. A rule that we built on such steps called 22 of 50 published cases of selective deposition rightly (44%), where always saying “no selectivity” gets 25. What follows comes from the same states as the rates above. The precursor's uptake is how often an empty site gains it for at least a second. Where the bound molecule stays that long, every collision is assumed to count, less any that a calculated saddle before that state turns back. Otherwise it's the collisions times the chance of its likeliest reaction that leaves its central atom there. It has a range where a product can fall back or carry that atom off, or where the whole molecule, if it ignored its neighbours, would fill most sites but leaves within a second, as the further step that uses that state up takes a second or no time. Where r²SCAN+rVV10 has a by-product leave within that second, its calculated exit is the further step, and gives no range.", "log10_of_the_precursor's_uptake_on_F-covered TiN_over_that_on_SiO₂": {"r²SCAN+rVV10": ["11.3 to 23.4", "10.0 to 22.0", "9.1 to 21.1"], "rev-vdW-DF2": ["12.2 to 24.7", "10.7 to 23.1", "9.6 to 21.9"], "optB88-vdW": ["10.1 to 22.2", "9.0 to 21.1", "8.2 to 20.3"], "spread": [2.5, 2.0, 1.6]}, "at_250_C": "By r²SCAN+rVV10, on F-covered TiN the precursor binds by 5.9 eV and stays, and is assumed to be taken up at every collision, which is an upper limit, as any barrier on its way in is left out. On F-covered TiN its bound state already has a bond far longer than in the gas, and so is partly reacted. On F-covered TiN the face has to rearrange to reach its bound state. On SiO₂ the precursor is taken up by reacting (O–H* + RuO₄ → O–RuO₃(OH)*), at under 10^-10 s⁻¹, or at about 10^-6 s⁻¹ if that product, which can fall back, is used up at once. Its calculated uptake is at least tenfold faster on F-covered TiN by all 3 methods."}, "run_times": {"about": "Measured hours of all the calculations that this pair draws on, most of which other records share. A card is a GPU.", "programs": ["dft", "dft", "PET-MAD-S 1.6.0", "simple-dftd3 1.7"], "r²SCAN+rVV10": {"core_hours": 1533.98}, "rev-vdW-DF2": {"core_hours": 68.68}, "optB88-vdW": {"core_hours": 103.46}, "HSE06-D3(BJ)": {"core_hours": 0.04, "card_hours": 0.03}, "ωB97M-V": {"core_hours": 0.08, "card_hours": 0.05}, "searches, and other runs": {"core_hours": 167.46, "card_hours": 0.03}}}